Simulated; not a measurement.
{"formula": "Pt3Sn", "space_group": "P6_3/mmc", "property": "plasma frequency and Fermi velocity", "method": {"name": "r²SCAN", "program": "The DFT code and BoltzTraP2 26.3.1", "known_error": "In our tests on 28 metals, its plasma frequencies missed the measured ones by 13% in the median and were mostly too high, most of all in the magnets Fe and FeSn, at 1.7 and 2.6 times the measured."}, "notes": ["BoltzTraP2 interpolated the bands from 330 irreducible k-points. The sums over the Fermi surface are at 300 K, without spin–orbit coupling. The plasma frequency is Drude's, unscreened. All electrons are taken to have one mean free path λ, which isn't calculated. Correlations that make electrons heavier are left out."], "structure": {"cell": {"a": 5.714, "c": 4.625}, "sites": [["Pt", "6h", 0.8342, 0.6684, 0.25], ["Sn", "2c", "1/3", "2/3", 0.25]], "relaxed_in": "r²SCAN", "starting_structure": "a calculated one from the Alexandria database"}, "values": {"plasma_frequency_eV": 4.66, "rms_fermi_velocity_1e5_m_per_s": 5.42, "resistivity_times_mean_free_path_1e-16_ohm_m2": 14.2, "lowest_plasma_frequency_eV": 3.25, "highest_plasma_frequency_eV": 6.64, "resistivity_times_mean_free_path_along_best_axis_1e-16_ohm_m2": 7.03, "resistivity_times_mean_free_path_along_worst_axis_1e-16_ohm_m2": 28.8}, "ground_state": {"method": "r²SCAN", "program": "dft", "energy_above_hull_meV_per_atom": 84, "magnetic_order": "none"}, "notes_on_the_results": {"notes": ["The plasma frequency is 3.25 eV in the ab plane and 6.64 along c, with a root mean square of 4.66. On their own k-mesh, these sums have 0.46 states per eV and atom at the Fermi level.", "The resistivity times λ is 28.8 × 10⁻¹⁶ Ω m² in the ab plane and 7.03 along c, with a harmonic mean of 14.2.", "The remaining notes are on the crystal's structure and ground state.", "The crystal lies 84 meV per atom above another structure of this formula, a measured one (COD 1523555) in space group Pm-3m."]}, "run_times": {"this_property": ["r²SCAN single point with band energies, 2 runs (8 atoms, 441 k-points): 22 s (bands at 60 k-points) and 34 s (bands at 152 k-points) on 4 vCPUs (Intel Xeon).", "r²SCAN single point with band energies, 3 runs (8 atoms, 441 k-points): from 10 s (bands at 330 k-points) to 21 s (bands at 320 k-points) on 16 vCPUs (Intel Xeon), summing to 47 s.", "BoltzTraP2, band interpolation and Boltzmann transport, 3 runs (8 atoms, 8 bands): from 9 s (60 irreducible k-points) to 9 s (330 irreducible k-points) on 4 vCPUs (AMD EPYC), summing to 27 s.", "Together these used 18 vCPU-minutes."]}}